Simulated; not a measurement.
{"formula": "CaAuSn", "space_group": "Pnma", "property": "electric field gradients and quadrupole couplings", "method": {"name": "r²SCAN", "program": "dft", "known_error": "These runs use's own PAW data, which differ from the ground state's."}, "notes": ["The gradients are for atoms at rest. Vzz is the tensor's principal value of largest size. A coupling is the size of eQVzz/h, for the isotope's tabulated quadrupole moment Q (Stone, IAEA, INDC(NDS)-0833, 2021). A site's number counts its element's sites in the structure's order.", "Spin–orbit coupling is left out, which can move the gradients at and beside Au and Sn. In our tests it moved some heavy elements' by next to nothing, and Bi's in Bi₂Se₃ by over half."], "caution": "Some of these results are doubtful; see the notes after them.", "structure": {"cell": {"a": 37.133, "b": 4.734, "c": 8.18}, "sites": [["Ca", "4c", 0.0009, 0.25, 0.2164], ["Ca", "4c", 0.0999, 0.25, 0.2911], ["Ca", "4c", 0.1992, 0.25, 0.2098], ["Ca", "4c", 0.2987, 0.25, 0.2883], ["Ca", "4c", 0.3999, 0.25, 0.2079], ["Au", "4c", 0.0552, 0.25, 0.9149], ["Au", "4c", 0.1448, 0.25, 0.9133], ["Au", "4c", 0.2408, 0.25, 0.5843], ["Au", "4c", 0.3398, 0.25, 0.913], ["Au", "4c", 0.4599, 0.25, 0.9139], ["Sn", "4c", 0.041, 0.25, 0.5864], ["Sn", "4c", 0.1598, 0.25, 0.5852], ["Sn", "4c", 0.2605, 0.25, 0.9117], ["Sn", "4c", 0.3602, 0.25, 0.5843], ["Sn", "4c", 0.4403, 0.25, 0.5848]], "relaxed_in": "r²SCAN", "starting_structure": "a measured one from the Crystallography Open Database"}, "values": {"sites": {"Ca1": {"Vzz_1e21_V_per_m2": -0.41, "asymmetry": 0.88, "isotope": "43Ca", "quadrupole_coupling_size_MHz": 0.409, "highest_NQR_line_MHz": 0.08}, "Ca2": {"Vzz_1e21_V_per_m2": 0.17, "asymmetry": 0.93, "isotope": "43Ca", "quadrupole_coupling_size_MHz": 0.172, "highest_NQR_line_MHz": 0.033}, "Ca3": {"Vzz_1e21_V_per_m2": -0.21, "asymmetry": 0.74, "isotope": "43Ca", "quadrupole_coupling_size_MHz": 0.212, "highest_NQR_line_MHz": 0.043}, "Ca4": {"Vzz_1e21_V_per_m2": 0.48, "asymmetry": 0.81, "isotope": "43Ca", "quadrupole_coupling_size_MHz": 0.469, "highest_NQR_line_MHz": 0.094}, "Ca5": {"Vzz_1e21_V_per_m2": 0.25, "asymmetry": 0.34, "isotope": "43Ca", "quadrupole_coupling_size_MHz": 0.245, "highest_NQR_line_MHz": 0.052}, "Au1": {"Vzz_1e21_V_per_m2": 38.2, "asymmetry": 0.04, "Vzz_axis": "at 85° to its shortest bond (to Sn)", "isotope": "197Au", "quadrupole_coupling_size_MHz": 506, "highest_NQR_line_MHz": 253}, "Au2": {"Vzz_1e21_V_per_m2": 37.6, "asymmetry": 0.05, "Vzz_axis": "at 85° to its shortest bond (to Sn)", "isotope": "197Au", "quadrupole_coupling_size_MHz": 497, "highest_NQR_line_MHz": 248}, "Au3": {"Vzz_1e21_V_per_m2": 18.2, "asymmetry": 0.11, "Vzz_axis": "along a (towards a neighbouring Sn)", "isotope": "197Au", "quadrupole_coupling_size_MHz": 240, "highest_NQR_line_MHz": 120}, "Au4": {"Vzz_1e21_V_per_m2": 12.7, "asymmetry": 0.13, "Vzz_axis": "along a (towards a neighbouring Sn)", "isotope": "197Au", "quadrupole_coupling_size_MHz": 169, "highest_NQR_line_MHz": 84.6}, "Au5": {"Vzz_1e21_V_per_m2": 16.4, "asymmetry": 0.15, "Vzz_axis": "along a (towards a neighbouring Sn)", "isotope": "197Au", "quadrupole_coupling_size_MHz": 217, "highest_NQR_line_MHz": 109}, "Sn1": {"Vzz_1e21_V_per_m2": 10.9, "asymmetry": 0.25}, "Sn2": {"Vzz_1e21_V_per_m2": 13.7, "asymmetry": 0.16}, "Sn3": {"Vzz_1e21_V_per_m2": 11.3, "asymmetry": 0.11}, "Sn4": {"Vzz_1e21_V_per_m2": 10.8, "asymmetry": 0.17}, "Sn5": {"Vzz_1e21_V_per_m2": 11.2, "asymmetry": 0.18}}}, "ground_state": {"method": "r²SCAN", "program": "dft", "energy_above_hull_meV_per_atom": 0, "magnetic_order": "none"}, "notes_on_the_results": {"notes": ["At Au3, a coarser mesh of k-points changes the gradient by 7%.", "At Au5, a coarser mesh of k-points changes the gradient by 5%.", "By Löwdin's projections in the DFT code, Au1's d orbitals hold 9.67 electrons, and dxy + dx²−y² − (dxz + dyz)/2 − dz² is −0.06, with z along the axis of Vzz; Au2's d orbitals hold 9.67 electrons, and dxy + dx²−y² − (dxz + dyz)/2 − dz² is −0.06, with z along the axis of Vzz; Au3's d orbitals hold 9.63 electrons, and dxy + dx²−y² − (dxz + dyz)/2 − dz² is −0.03, with z along the axis of Vzz. These counts move charge from anions to cations, so they compare only between sites with like neighbours, and to about 0.03 electron. A positive imbalance makes Vzz more positive, but uneven p orbitals, which aren't counted, often outweigh it.", "The gradient at Au1, Au2, Au3, Au4 and Au5 is less sure than the known error says. Those of linear gold(I) were 11 to 38% too small, and those of square-planar gold(III) up to 1.9 mm/s off, most of all where the measured one is near zero.", "At Ca1, Ca2, Ca3, Ca4, Ca5, Sn1, Sn2, Sn3, Sn4 and Sn5, a coarser mesh of k-points may change the gradient by up to a quarter, or by 0.04 × 10²¹ V/m² where it is small.", "Where the asymmetry is near 1, Vzz's sign and axis say little."]}, "run_times": {"this_property": ["r²SCAN single point with electric field gradients (60 atoms, 80 k-points): 97 s on 16 vCPUs (Intel Xeon).", "r²SCAN single point with electric field gradients on a coarser k-mesh as a check (60 atoms, 40 k-points): 2.2 min on 16 vCPUs (Intel Xeon).", "r²SCAN single point (60 atoms, 64 k-points): 6.2 min on 16 vCPUs (Intel Xeon).", "Together these used 2.7 vCPU-hours."]}}